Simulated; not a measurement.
{"material": "amorphous Ta₅₈Bi₃₄Ti₈ oxide", "nominal_atomic_percent": {"Bi": 10.9, "O": 67.95, "Ta": 18.59, "Ti": 2.56}, "how_its_cells_were_made": "The learned potential PET-MAD-S 1.6 cooled 6 melts of about 102 atoms (starting temperature 4300 to 4500 K) at 95 to 99 K/ps, with its pressure corrected to DFT's, to 45% of their starting temperature, and then to 300 K in a few ps. VASP, in r²SCAN+rVV10 without spin, then relaxed each glass's atoms and volume at 0 K. Springs kept the hot anions from pairing. So fast a quench leaves more disorder than a real glass has, and the composition may really crystallise or unmix.", "cell": "Number 3 of 6. One cell's values scatter about the glass's.", "atoms_in_the_cell": {"Bi": 11, "O": 70, "Ta": 19, "Ti": 3}, "structure": {"method": "A learned potential's quench, last relaxed in r²SCAN+rVV10 by our DFT code.", "cubic_cell_side_angstrom": 11.481, "positions_angstrom": {"Bi": [[5.12, 1.38, 8.87], [0.42, 5.17, 9.9], [2.93, 10.75, 5.36], [10.94, 10.57, 3.36], [7.8, 3.54, 9.2], [9.81, 8.12, 6.55], [4.9, 6.71, 6.03], [7.08, 10.0, 5.42], [1.8, 2.53, 8.16], [6.77, 5.46, 2.21], [11.48, 9.37, 10.36]], "O": [[5.12, 9.53, 6.2], [5.07, 0.18, 10.68], [8.26, 1.44, 8.0], [10.84, 6.65, 2.34], [3.01, 7.78, 0.24], [7.85, 1.85, 1.19], [6.57, 7.96, 8.05], [9.8, 5.89, 6.45], [6.86, 0.71, 5.25], [4.35, 8.52, 2.18], [2.09, 9.5, 9.43], [4.33, 3.42, 4.46], [6.21, 9.8, 3.58], [9.73, 1.07, 5.85], [10.31, 3.8, 5.22], [7.29, 1.23, 10.22], [9.65, 3.01, 10.61], [8.38, 3.74, 7.08], [9.5, 9.1, 2.53], [3.33, 10.39, 0.73], [9.97, 0.21, 10.07], [10.89, 7.6, 4.76], [0.77, 2.81, 10.1], [5.34, 6.32, 0.98], [8.24, 10.85, 1.39], [1.13, 5.4, 0.44], [8.09, 4.57, 0.85], [0.5, 9.58, 7.28], [10.65, 3.96, 1.99], [4.47, 5.18, 7.35], [10.73, 1.56, 1.03], [3.17, 6.1, 4.82], [7.88, 3.18, 4.62], [1.19, 0.01, 10.86], [2.43, 4.81, 9.32], [2.34, 8.56, 5.68], [5.52, 0.63, 1.72], [6.64, 10.67, 8.17], [0.77, 5.47, 4.3], [5.11, 6.42, 9.89], [9.48, 10.49, 7.78], [10.1, 10.04, 5.23], [4.7, 9.14, 10.1], [3.72, 1.39, 6.47], [6.03, 9.72, 0.95], [8.36, 7.86, 4.99], [7.83, 7.39, 2.07], [5.25, 3.55, 9.53], [6.14, 2.52, 6.68], [3.05, 1.26, 9.68], [4.53, 0.38, 4.11], [0.69, 7.37, 9.14], [8.06, 5.7, 9.25], [9.63, 8.48, 11.33], [6.72, 5.56, 5.57], [2.02, 7.01, 2.68], [0.33, 0.93, 7.94], [1.71, 3.67, 5.82], [8.75, 5.54, 3.63], [2.07, 4.0, 2.76], [3.64, 7.97, 7.85], [3.92, 10.82, 8.33], [2.98, 10.21, 3.18], [6.97, 7.85, 11.1], [7.72, 10.26, 10.59], [0.76, 9.2, 0.83], [0.81, 0.01, 5.22], [1.0, 6.7, 6.59], [0.1, 4.05, 7.85], [0.91, 9.01, 3.43]], "Ta": [[2.3, 8.77, 1.8], [6.84, 0.26, 0.39], [1.38, 7.39, 4.53], [9.42, 7.36, 3.35], [5.13, 9.37, 8.2], [0.05, 4.78, 6.12], [11.31, 1.32, 10.78], [9.24, 3.05, 0.95], [8.29, 11.3, 9.06], [8.19, 9.01, 0.81], [8.42, 4.88, 5.43], [10.99, 11.32, 6.63], [0.61, 5.15, 2.16], [3.18, 10.88, 10.34], [5.03, 1.88, 5.3], [1.73, 8.2, 7.77], [4.9, 8.03, 0.34], [8.07, 1.99, 6.1], [4.84, 10.52, 2.52]], "Ti": [[6.84, 6.93, 9.55], [2.69, 4.33, 4.42], [4.23, 5.0, 9.11]]}}, "density": {"method": "The volume that VASP's r²SCAN+rVV10 gave after the learned potential's quench.", "known_error": "It was 4% from the measured density (root mean square) in 45 oxide glasses and dense films.", "g_per_cm3": 7.68}, "thermal_conductivity": {"method": "Calculated by the harmonic theory of Allen and Feldman, in r²SCAN+rVV10 without spin, by our plane-wave PAW DFT code. That relaxed the cell's atoms again at its volume, to 0.003 eV/Å, and found its force constants by perturbation theory, at 500 eV and Γ. They were interpolated to 4×4×4 wavevectors, with the long-ranged forces of the Born charges. A mode's diffusivity sums its couplings to the others by the heat flux, and we gave that sum's delta function a Gaussian's standard deviation of 1 meV, which is four spacings of the lower half of the modes. The modes have Bose–Einstein statistics, and the structure is frozen at every temperature. Anharmonicity, the long free paths of sound waves, any electrons' heat and a film's interfaces are left out.", "known_error": "It usually reads low, and it failed its check on films. For about 55 bulk oxide glasses at room temperature, it gave a median 0.8 of the measured value, and 0.65 to 1.1 for eight in ten. About a quarter of those were measured as diffusivities, which we multiplied by our own heat capacities. For 19 oxide and nitride films the median was 0.8 too, but that range was 0.5 to 1.6, and it predicted the changes between one laboratory's films no better than assuming none. In–Zn and In–Ga–Zn oxides read 0.45 to 0.75, and no oxide of Hf or Zr could be checked. Other temperatures are nearly unchecked, and the cold values can be much lower still, as Si₃N₄'s was at 100 K.", "at_300_k_w_per_m_k": 0.611, "along_x_y_and_z_at_300_k_w_per_m_k": [0.67, 0.613, 0.549], "by_temperature_w_per_m_k": {"100 K": 0.306, "150 K": 0.418, "200 K": 0.502, "250 K": 0.565, "300 K": 0.611, "400 K": 0.67, "500 K": 0.703, "600 K": 0.724}}, "dielectric_response": {"method": "Perturbation theory in r²SCAN+rVV10 by our DFT code, on a shifted 2×2×2 mesh, with the ions' part from the harmonic modes at Γ. One soft mode can dominate that part in a cell.", "known_error": "These weren't themselves checked against measurements. In 356 oxide cells both constants were a median 2% above those of a method in VASP, whose static constant erred by about 25% against measured oxides. That one was 1.6 to 1.8 times too high for five of nine films with much La or Zr, and only 0.4 to 0.6 of the four highest measured constants, those of Nb₂O₅, SrTa₂O₆, LaLuO₃ and a bismuth borate.", "electronic_dielectric_constant": 4.59, "static_dielectric_constant": 22.8, "mean_born_charges_e": {"Bi": 4.39, "O": -2.54, "Ta": 6.11, "Ti": 4.37}}, "run_times": ["r²SCAN+rVV10 relaxation, perturbation theory with a field and Allen–Feldman sums in our DFT code (103 atoms): 719 s on 16 vCPUs (AMD EPYC)."]}